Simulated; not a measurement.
{"formula": "InTa2F11", "space_group": "Ibam", "property": "electric field gradients and quadrupole couplings", "method": {"name": "r²SCAN", "program": "dft", "known_error": "In our tests on 74 crystals, 83 quadrupole couplings of various elements lay typically 10% from the measured ones, and within 25% four times in five, though small ones can be far off."}, "notes": ["The gradients are for atoms at rest. Vzz is the tensor's principal value of largest size. A coupling is the size of eQVzz/h, for the isotope's tabulated quadrupole moment Q (Stone, IAEA, INDC(NDS)-0833, 2021). A site's number counts its element's sites in the structure's order.", "Spin–orbit coupling is left out, which can move the gradients at and beside In and Ta. In our tests it moved some heavy elements' by next to nothing, and Bi's in Bi₂Se₃ by over half.", "The remaining notes are on the crystal's structure and ground state.", "The gap of a halide in r²SCAN is typically 25 to 35% too narrow, by our tests.", "With spin–orbit coupling a gap in r²SCAN is usually too narrow, so it needn't be nearer the real one than the gap without."], "caution": "Some of these results are doubtful; see the notes after them.", "values": {"sites": {"In": {"Vzz_1e21_V_per_m2": 1.79, "asymmetry": 0.98, "isotope": "115In", "quadrupole_coupling_size_MHz": 33.3, "highest_NQR_line_MHz": 5.1}, "Ta": {"Vzz_1e21_V_per_m2": 47.1, "asymmetry": 0.54, "isotope": "181Ta", "quadrupole_coupling_size_MHz": 3610, "highest_NQR_line_MHz": 750}, "F1": {"Vzz_1e21_V_per_m2": 15.3, "asymmetry": 0.32}, "F2": {"Vzz_1e21_V_per_m2": 13.6, "asymmetry": 0.16}, "F3": {"Vzz_1e21_V_per_m2": 8.25, "asymmetry": 0.28}, "F4": {"Vzz_1e21_V_per_m2": 7.48, "asymmetry": 0.38}}}, "structure": {"cell": {"a": 7.865, "b": 10.095, "c": 12.845}, "sites": [["In", "4a", 0, 0, 0.25], ["Ta", "8j", 0.1136, 0.3141, 0], ["F", "4d", 0.5, 0, 0], ["F", "8j", 0.1344, 0.7103, 0], ["F", "16k", 0.0989, 0.1807, 0.1034], ["F", "16k", 0.2366, 0.4034, 0.1051]], "relaxed_in": "r²SCAN", "starting_structure": "a calculated one from the Alexandria database"}, "ground_state": {"method": "r²SCAN", "program": "dft", "energy_above_hull_meV_per_atom": 45, "magnetic_order": "none"}, "notes_on_the_results": {"notes": ["By Löwdin's projections, In's p orbital along the axis of Vzz holds 0.11 electrons, and the two across it 0.15 each on average. These counts move charge from anions to cations, so they compare only between sites with like neighbours, and to about 0.03 electron. In our tests an imbalance of under 0.2 electron followed the gradient poorly.", "Where the asymmetry is near 1, Vzz's sign and axis say little."]}, "run_times": {"this_property": ["r²SCAN single point with electric field gradients (28 atoms, 75 k-points): 11 s on 16 vCPUs (AMD EPYC).", "r²SCAN single point (28 atoms, 75 k-points): 14 s on 16 vCPUs (AMD EPYC).", "Together these used 6.7 vCPU-minutes."]}}